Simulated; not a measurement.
{"material": "amorphous SiO₂/largely crystalline HfO₂ with an oxide layer of 75% Sn and 25% Ti", "family": "dipole layers between amorphous silica and largely crystalline hafnia", "design": {"dopant": "Ti", "codopant": "Sn", "share": 75}, "added_cations_1e14_per_cm2": {"Sn": 5.44, "Ti": 1.81}, "method": "Learned potentials made this structure. NEP89 quenched the two films, and PET-MAD relaxed them, and then, with every mass set to 25 u, melted the middle of the stack at 5000 K, held it at 3200 K for 4.5 ps, cooled it to 1400 K in 9 ps and then to 100 K, and relaxed it. r²SCAN at 500 eV (PAW, Γ point, dipole correction) then relaxed it for up to 12 steps, towards 0.12 eV/Å. Atoms tagged 0 stayed where the potentials put them, and those tagged 2 moved as one body. The undoped stacks' and crystalline oxides' values were calculated beforehand in the DFT code, with the same PAW files. A threshold shift is the vacuum step of a blank, which is the same stack with a layer of HfO₂, less this stack's.", "check_against_measurements": "This method missed its check: for six elements, differences between mean shifts were 0.32 V off, where 0.25 was allowed and predicting no change gives 0.44. That supports a large change's direction, and not its size. The other quantities are unchecked. No measured shift was compared for Sn. Measured with Ti alone, in other stacks: about +0.25 V for 1 nm of its oxide (Maeng et al., Applied Physics Letters 96, 082905, 2010).", "limits": "There is no silicon channel, gate metal or fixed charge, and the layer was put at the interface by hand. The potentials have no explicit long-range electrostatics. PET-MAD's energies favour large dipoles more than r²SCAN's do, so it probably exaggerates differences between layers. The slab's free faces can set its gap. The melt's height is fixed by an assumed volume for each oxide, which the added thickness mostly repeats.", "note": "This is one small glass. Its step scatters from glass to glass by 0.6 to 1.2 V, depending on the layer, so only the mean of many is a prediction. A state's shares are as the DFT code divides it among the atoms, and another division would give other shares.", "zero_of_the_shifts": "The blank only adds HfO₂ to HfO₂, which should shift nothing, yet its vacuum step lies 0.26 ± 0.05 V from that of the stack with no layer, for an unknown cause. So the zero of these shifts is unsure by about that much, and those from the blank were mostly more negative than the measured ones. This layer's mean shift is negative from the blank and positive from the stack with no layer, so the calculation doesn't show which way it moves a threshold.", "threshold_shift_of_all_cells_V": {"mean": -0.177, "standard_error": 0.064, "cells": 120, "mean_from_the_stack_with_no_layer": 0.059}, "r2SCAN": {"vacuum_step_hafnia_less_silica_eV": -0.43, "slab_gap_eV": 1.779, "highest_filled_state_shares": {"O": 0.95, "Si": 0.0, "Hf": 0.05, "Sn": 0.01, "Ti": 0.0}, "lowest_empty_state_shares": {"O": 0.55, "Si": 0.01, "Hf": 0.02, "Sn": 0.38, "Ti": 0.04}, "threshold_shift_V": -1.07, "largest_force_left_eV_per_angstrom": 0.105, "dopants": {"Sn": {"effective_coordination_number": 5.28, "oxygen_bond_angstrom": 2.058, "share_of_its_oxygens_on_Si": 0.13, "share_of_its_oxygens_on_Hf": 0.78}, "Ti": {"effective_coordination_number": 5.14, "oxygen_bond_angstrom": 1.935, "share_of_its_oxygens_on_Si": 0.36, "share_of_its_oxygens_on_Hf": 0.73}}, "Si_O_Si_bridges": 43, "oxygens_on_one_Si": 10, "O_O_bonds": 0}, "structure_from_the_learned_potentials": {"cell_angstrom": [10.5, 10.5, 29.0], "elements": "O Si O O O O Si O O O Si O O O Si O O Si O Si O Si O O O Si O Si Si O Si Si O O O O Si O O O O O Si O O O O O Si Si Si Si O O O O O O O O Si O O Si Si Si O O Si O Si O O Hf O Hf Hf Hf Hf O Hf O Hf Hf O O Hf O Hf O Hf O Hf O O Hf O O O Hf O Hf O O O O O O O O O O Hf O O O O O O O O O O O Hf Hf Hf O Hf O O Hf O O O O Hf O Hf O Hf O O O Sn Sn O O O Sn O Ti O O O O O Ti Sn O O Sn O O O O Sn O", "tags": "010100001001101001000101011101000010001111011110110101011011111010010011112211221221121212112222111112212221122121222111122212211112121112222121111111111111111111111111", "positions_angstrom": [[2.121, 7.28, 5.116], [6.567, 8.461, 9.841], [10.264, 1.556, 7.851], [4.378, 0.111, 12.36], [2.691, 8.242, 7.605], [8.355, 8.876, 6.67], [4.831, 10.38, 6.0], [0.05, 10.174, 5.89], [6.729, 1.151, 12.606], [6.27, 8.581, 8.238], [0.687, 0.964, 6.627], [2.097, 1.321, 11.987], [1.502, 2.563, 9.745], [10.127, 7.461, 5.487], [1.423, 7.988, 11.203], [0.096, 8.623, 7.903], [5.405, 4.219, 6.266], [5.005, 5.861, 10.02], [1.073, 3.748, 7.456], [0.381, 2.865, 8.61], [3.674, 9.359, 5.421], [9.002, 2.953, 10.834], [3.021, 3.514, 5.593], [7.709, 7.801, 15.708], [0.8, 4.905, 5.132], [5.424, 0.584, 13.482], [6.02, 3.58, 13.253], [2.616, 4.408, 16.44], [0.868, 6.426, 5.7], [8.129, 4.009, 11.678], [1.425, 3.586, 5.88], [3.498, 0.993, 8.222], [4.831, 1.484, 5.526], [4.603, 10.494, 7.592], [6.427, 10.0, 10.422], [6.742, 6.724, 6.509], [9.913, 8.779, 6.441], [4.023, 2.496, 7.824], [3.464, 0.669, 9.824], [1.968, 4.032, 11.914], [8.443, 9.91, 12.097], [6.69, 6.01, 12.893], [6.857, 8.356, 6.752], [8.148, 1.598, 10.503], [2.469, 9.788, 14.638], [9.617, 3.525, 9.43], [5.454, 7.394, 10.369], [1.055, 6.288, 7.318], [2.743, 5.463, 11.862], [6.672, 4.58, 12.151], [1.317, 7.613, 8.208], [8.918, 8.352, 11.794], [0.813, 2.128, 5.478], [10.462, 8.59, 11.392], [2.126, 0.716, 7.37], [3.866, 5.514, 12.993], [5.951, 4.582, 18.362], [6.137, 9.443, 5.756], [2.368, 9.653, 18.226], [1.468, 7.322, 9.742], [3.115, 0.193, 11.341], [10.292, 2.543, 11.746], [3.452, 5.644, 10.41], [5.452, 5.758, 6.879], [7.433, 0.403, 11.314], [3.242, 7.932, 6.088], [4.287, 6.706, 6.272], [2.463, 9.223, 11.323], [4.372, 2.923, 6.281], [5.309, 5.519, 8.486], [1.363, 2.646, 11.367], [0.86, 8.012, 16.25], [4.228, 2.113, 19.979], [7.694, 5.85, 18.571], [2.531, 3.44, 21.863], [4.282, 4.854, 22.349], [4.43, 5.86, 14.807], [9.568, 3.323, 19.672], [4.281, 10.101, 22.362], [6.036, 5.966, 22.068], [6.072, 8.376, 19.83], [9.53, 3.436, 21.867], [0.781, 4.852, 22.349], [2.486, 8.274, 19.768], [6.284, 5.16, 15.372], [2.531, 0.714, 22.066], [9.625, 8.249, 19.825], [4.28, 8.727, 23.834], [9.698, 3.415, 16.204], [7.777, 3.479, 23.822], [4.184, 0.578, 18.509], [4.205, 4.631, 20.22], [9.532, 2.185, 23.451], [2.53, 8.688, 21.879], [4.278, 3.482, 23.82], [0.782, 10.1, 22.362], [9.095, 4.425, 17.898], [7.78, 7.241, 20.104], [0.7, 2.041, 19.91], [9.601, 8.746, 16.578], [7.824, 2.123, 19.908], [7.783, 4.852, 22.352], [0.781, 6.286, 23.88], [6.372, 9.506, 18.19], [4.282, 1.043, 23.879], [6.028, 3.442, 21.865], [6.029, 8.689, 21.879], [0.773, 4.473, 20.188], [4.323, 7.18, 20.18], [0.782, 1.042, 23.881], [0.784, 3.48, 23.82], [9.55, 9.754, 18.437], [2.532, 7.433, 23.458], [4.332, 9.802, 20.099], [7.787, 6.286, 23.882], [9.531, 0.709, 22.071], [6.033, 0.714, 22.068], [0.812, 7.261, 19.798], [9.966, 1.807, 14.654], [4.045, 3.89, 15.679], [0.83, 9.795, 20.243], [9.533, 5.964, 22.064], [9.529, 8.685, 21.877], [4.281, 6.287, 23.878], [5.985, 3.121, 19.743], [7.78, 10.099, 22.364], [6.032, 2.19, 23.449], [7.538, 2.468, 15.411], [2.457, 3.279, 19.713], [7.693, 9.88, 20.245], [5.983, 1.592, 18.218], [2.532, 2.19, 23.448], [5.954, 6.985, 18.225], [2.53, 5.966, 22.064], [7.894, 10.331, 16.481], [6.351, 9.994, 14.346], [7.798, 0.586, 18.56], [7.782, 1.041, 23.884], [9.533, 7.432, 23.458], [0.782, 8.727, 23.834], [6.033, 7.435, 23.46], [7.861, 4.635, 20.204], [7.777, 8.726, 23.836], [9.08, 7.295, 17.957], [0.791, 0.57, 18.543], [0.808, 0.261, 14.726], [9.508, 1.923, 17.926], [0.428, 0.076, 16.627], [4.944, 1.645, 14.566], [6.091, 9.016, 16.222], [8.015, 7.959, 10.452], [4.41, 5.922, 18.777], [4.616, 7.767, 15.434], [2.52, 1.724, 18.194], [2.658, 5.874, 15.724], [9.606, 9.669, 14.526], [2.978, 4.518, 18.04], [5.86, 3.229, 15.009], [2.782, 8.583, 16.394], [1.763, 6.731, 12.159], [9.169, 4.919, 15.071], [7.934, 6.277, 14.416], [8.911, 7.368, 13.038], [1.193, 3.644, 16.25], [5.821, 4.713, 10.808], [4.36, 9.986, 16.698], [8.194, 0.651, 14.673], [3.229, 7.269, 17.993]]}, "structure_after_r2SCAN": {"cell_angstrom": [10.5, 10.5, 29.0], "elements": "O Si O O O O Si O O O Si O O O Si O O Si O Si O Si O O O Si O Si Si O Si Si O O O O Si O O O O O Si O O O O O Si Si Si Si O O O O O O O O Si O O Si Si Si O O Si O Si O O Hf O Hf Hf Hf Hf O Hf O Hf Hf O O Hf O Hf O Hf O Hf O O Hf O O O Hf O Hf O O O O O O O O O O Hf O O O O O O O O O O O Hf Hf Hf O Hf O O Hf O O O O Hf O Hf O Hf O O O Sn Sn O O O Sn O Ti O O O O O Ti Sn O O Sn O O O O Sn O", "tags": "010100001001101001000101011101000010001111011110110101011011111010010011112211221221121212112222111112212221122121222111122212211112121112222121111111111111111111111111", "positions_angstrom": [[2.121, 7.28, 5.116], [6.529, 8.468, 9.842], [10.264, 1.556, 7.851], [4.329, 0.105, 12.347], [2.691, 8.242, 7.605], [8.355, 8.876, 6.67], [4.831, 10.38, 6.0], [0.05, 10.174, 5.89], [6.659, 1.192, 12.53], [6.27, 8.581, 8.238], [0.687, 0.964, 6.627], [2.06, 1.333, 11.979], [1.496, 2.572, 9.743], [10.127, 7.461, 5.487], [1.375, 8.002, 11.198], [0.096, 8.623, 7.903], [5.405, 4.219, 6.266], [4.96, 5.869, 10.01], [1.073, 3.748, 7.456], [0.381, 2.865, 8.61], [3.674, 9.359, 5.421], [8.98, 2.96, 10.793], [3.021, 3.514, 5.593], [7.655, 7.835, 15.644], [0.8, 4.905, 5.132], [5.385, 0.616, 13.439], [6.02, 3.592, 13.212], [2.57, 4.422, 16.372], [0.868, 6.426, 5.7], [8.1, 4.027, 11.611], [1.425, 3.586, 5.88], [3.498, 0.993, 8.222], [4.831, 1.484, 5.526], [4.603, 10.494, 7.592], [6.378, 10.013, 10.394], [6.742, 6.724, 6.509], [9.913, 8.779, 6.441], [4.023, 2.496, 7.824], [3.449, 0.68, 9.82], [1.943, 4.05, 11.904], [8.393, 9.948, 12.066], [6.69, 6.034, 12.815], [6.857, 8.356, 6.752], [8.126, 1.607, 10.459], [2.428, 9.85, 14.564], [9.611, 3.539, 9.402], [5.412, 7.4, 10.36], [1.055, 6.288, 7.318], [2.706, 5.487, 11.834], [6.65, 4.592, 12.107], [1.317, 7.613, 8.208], [8.876, 8.389, 11.786], [0.813, 2.128, 5.478], [10.419, 8.616, 11.381], [2.126, 0.716, 7.37], [3.861, 5.55, 12.932], [5.924, 4.617, 18.275], [6.137, 9.443, 5.756], [2.337, 9.692, 18.139], [1.426, 7.328, 9.742], [3.073, 0.201, 11.331], [10.261, 2.554, 11.717], [3.397, 5.665, 10.368], [5.452, 5.758, 6.879], [7.383, 0.43, 11.272], [3.242, 7.932, 6.088], [4.287, 6.706, 6.272], [2.41, 9.239, 11.294], [4.372, 2.923, 6.281], [5.309, 5.519, 8.486], [1.337, 2.663, 11.361], [0.839, 8.063, 16.146], [4.199, 2.133, 19.898], [7.663, 5.885, 18.495], [2.501, 3.461, 21.777], [4.252, 4.875, 22.263], [4.37, 5.898, 14.761], [9.534, 3.355, 19.601], [4.251, 10.122, 22.277], [6.006, 5.987, 21.983], [6.043, 8.405, 19.755], [9.5, 3.457, 21.781], [0.751, 4.872, 22.263], [2.456, 8.308, 19.691], [6.234, 5.191, 15.306], [2.501, 0.735, 21.981], [9.599, 8.279, 19.748], [4.25, 8.748, 23.748], [9.66, 3.449, 16.158], [7.747, 3.5, 23.736], [4.158, 0.622, 18.444], [4.181, 4.649, 20.126], [9.502, 2.206, 23.365], [2.5, 8.709, 21.793], [4.248, 3.503, 23.734], [0.752, 10.121, 22.277], [9.062, 4.465, 17.825], [7.748, 7.27, 20.016], [0.66, 2.064, 19.822], [9.571, 8.768, 16.504], [7.793, 2.148, 19.828], [7.753, 4.873, 22.266], [0.751, 6.307, 23.794], [6.32, 9.554, 18.111], [4.252, 1.064, 23.793], [5.998, 3.463, 21.779], [5.999, 8.71, 21.793], [0.743, 4.495, 20.093], [4.296, 7.202, 20.103], [0.752, 1.063, 23.795], [0.754, 3.501, 23.734], [9.526, 9.783, 18.35], [2.502, 7.454, 23.372], [4.296, 9.824, 20.009], [7.757, 6.307, 23.797], [9.501, 0.73, 21.986], [6.003, 0.735, 21.983], [0.788, 7.298, 19.71], [9.938, 1.85, 14.575], [4.013, 3.919, 15.63], [0.802, 9.821, 20.15], [9.503, 5.985, 21.979], [9.499, 8.706, 21.792], [4.251, 6.308, 23.792], [5.954, 3.156, 19.661], [7.75, 10.12, 22.279], [6.002, 2.211, 23.364], [7.507, 2.492, 15.364], [2.421, 3.308, 19.635], [7.663, 9.905, 20.154], [5.953, 1.638, 18.136], [2.502, 2.211, 23.362], [5.923, 7.029, 18.136], [2.5, 5.987, 21.978], [7.858, 10.36, 16.405], [6.321, 10.033, 14.286], [7.765, 0.625, 18.488], [7.752, 1.062, 23.798], [9.503, 7.453, 23.372], [0.752, 8.748, 23.748], [6.003, 7.456, 23.374], [7.826, 4.66, 20.116], [7.747, 8.747, 23.75], [9.058, 7.326, 17.871], [0.761, 0.602, 18.458], [0.772, 0.311, 14.656], [9.466, 1.962, 17.839], [0.386, 0.12, 16.547], [4.909, 1.688, 14.513], [6.05, 9.053, 16.155], [7.974, 7.978, 10.45], [4.381, 5.962, 18.694], [4.571, 7.806, 15.36], [2.487, 1.761, 18.118], [2.59, 5.875, 15.631], [9.575, 9.718, 14.447], [2.935, 4.555, 17.964], [5.829, 3.263, 14.972], [2.752, 8.647, 16.325], [1.713, 6.742, 12.15], [9.122, 4.951, 15.021], [7.878, 6.299, 14.374], [8.87, 7.413, 13.032], [1.159, 3.638, 16.178], [5.753, 4.706, 10.793], [4.327, 10.044, 16.6], [8.175, 0.693, 14.624], [3.209, 7.318, 17.9]]}, "run_times": ["melt and quench of 2 cells with the learned potential PET-MAD, 64 runs (168 atoms): 2,033 to 5,583 s each on 4 vCPUs (AMD EPYC, Intel Xeon).", "r²SCAN relaxation, 127 runs (168 atoms): 109 to 1,089 s each on 16 vCPUs (AMD EPYC, Intel Xeon).", "HSE06 single point, 3 runs (168 atoms): 490 to 1,494 s each on 16 vCPUs (AMD EPYC, Intel Xeon)."]}